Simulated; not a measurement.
{"film": "amorphous In–Ga–Zn oxide (In:Ga:Zn = 10:1:1)", "defect": "an oxygen vacancy", "method": "Plane-wave PAW DFT in our DFT code, at the one k-point (¼, ¼, ¼) and at the film's own fixed lattice. r²SCAN found the structures, with the middle of a smooth cutoff at 330 eV in the searches and then at 540 eV. HSE06, DD-PBE0 and HISS are single points at those structures, at 510 eV. DD-PBE0 has 1/ε∞ = 0.25 of exact exchange, by the film's calculated ε∞, and HISS is a double range-separated hybrid. An even number of electrons was relaxed without spin, and then tested for a lower magnetic state in r²SCAN, but in the hybrids only at saddles with a narrow gap. \"HSE06, relaxed\" is no single point, but has each structure converged again in HSE06. At each charge DFT relaxed starting structures about the site, and for a full shell that stayed there a learned potential proposed more. The lowest form at the site was taken, which needn't be the lowest in the cell. Where hops were searched, it then settled, step by step, into any lower minimum that it reaches with its electrons kept, either over less than 0.2 eV or, if that minimum is no hop away, by a way no higher than its lowest hop. Values are for the settled form unless they say otherwise. A vacancy lies at that O site of the perfect film which is left over when all O are matched to those by the least movement, so it can move while trapped electrons stay on some of the same metals. An ionised one often settles at another site, and its main level then includes that move. Annealing, which wasn't done, would let an ionised one find lower sites and the glass close up further about it, and so raise its levels. A formation energy has the Fermi level at the conduction edge, counts O from ½O₂ and H from ½H₂ at rest, and has Kumagai and Oba's correction for a charge's images. A level (q/q′) is the Fermi level at which those charges tie. Levels are counted from the same method's conduction edge in the perfect cell, with its atoms at rest, so a negative one is in the gap and a positive one in the band. A hop moves an O or H by over 1.5 Å to another site, or changes what an H is bonded to. It keeps any trapped electrons at every minimum and saddle on its way, and in r²SCAN has a barrier back of at least 0.15 eV. Its barrier is r²SCAN's highest saddle over the start, with no zero-point energy or correction for images. Where it has several, those within 0.1 eV of that one were tested too, and some lower ones, as where its prefactor is large. Its rate adds the waiting time over any of them that lengthens the wait by a quarter or more in some method. An untested one may still be the slowest. A rate is along that one way, and counts no time in any minimum but the start. A hop's end may fall further. A single hop may be undone, so these aren't the activation energies of diffusion. Rates are from harmonic transition-state theory with quantum modes and no thermal expansion, times Skodje and Truhlar's tunnelling factor for a parabolic barrier. A prefactor is one saddle's rate divided by exp(−barrier/kT), so it includes the zero-point energy, which the barrier leaves out. Every method's rate has r²SCAN's prefactor, in which any other mode within 15 cm⁻¹ of zero counts as 15. A site that has no such form, as one that traps nothing, has no value. A hop is a site's lowest of its sort in r²SCAN, even where the defect would sooner ionise. A site has no value where none of that sort was converged, and may have none where its search suggests a lower one, so those that have one needn't be typical. Nor has it one in a method in which the hop is shallow, with a filled level at its start or a counted saddle over the conduction edge or within 0.3 eV of it. Two sites of a cell that give the same values, as where they lead to one form, count once. Each quantity is over the sites that have it in all the methods shown, and a method that lacks over a fifth of its sites isn't shown. Sites are grouped by the metals about the vacant site, the hydroxyl's O or the hydride, and for a level about the O that was taken out.", "film's_making": "The film is modelled by 7 cubic, periodic and stoichiometric cells of 177 atoms, with no surface and no hydrogen of their own. A learned potential cooled each from a melt, at 30 K/ps from 1,900 to 700 K, at no pressure. Most compositions were cooled more slowly, but those like this one then tend to crystallise. 1 more of this film's cells was dropped for beginning to crystallise. r²SCAN relaxed the cells to zero pressure, though a cube keeps a shear stress of about 1 GPa, and aged them: it put a vacancy (neutral, and +2) or a proton at each O, or a hydride beside each metal atom, relaxed, undid that and relaxed again, and kept any form that was over 0.04 eV lower with no O–O or metal–metal bond. A wider search can still find lower ones. A sputtered or ALD film isn't made so, and its structure may differ.", "known_errors": {"levels": "At 34 sites r²SCAN's search was repeated with twice the effort and another seed. Of their 60 forms, 49 kept their energy within 0.05 eV. Seven came out lower, by up to 0.4 eV (about 30% of r²SCAN's gap), and four higher, by up to 0.75. Forms in five compositions were relaxed again in cells eight times as large, in r²SCAN at the lower cutoff and with no new search. Some bare vacancies then gave their electrons to the band, and fell by 0.4 to 1.5 eV (30% of r²SCAN's gap or more), so the small cell can hold forms that a film wouldn't. They were all three neutral ones whose filled level lay within 0.3 eV of the conduction edge, three of 13 from there to 0.7, and seven of nine at +1 within 0.6, but none of 13 deeper forms. With electrons kept at the defect, 39 levels moved by 0.05 eV (root mean square; 4% of that gap), and 81 formation energies by 0.06, but 20 others, in which more than five atoms move over 0.5 Å, by 0.18 (15%). At the same structures, 16 r²SCAN levels differed in VASP by 0.04 eV, and 40 formation energies by 0.07 (root mean squares; 3 and 5% of the gap). From each method's conduction edge, 29 levels lay on average 0.57 eV higher in r²SCAN than in the RPA with G₀W₀'s edge, and 0.40 higher in HSE06 (19 and 14% of G₀W₀'s gap). DD-PBE0's and HISS's differed from the RPA's by 2 and 5% of it (root mean squares), though their gaps are 17% wider. Where the ionised vacancy barely stays at its site, how far it settles depends on the search. ", "hops": "At 34 sites r²SCAN's search was repeated with twice the effort and another seed. Of their 50 lowest barriers, 37 stayed within 0.05 eV. The rest moved by a median of 24%, and three several-fold, mostly as the defect began in another form. At the full cutoff and with opposite finite differences, 12 hops' r²SCAN prefactors moved by 0.08 of a decade (root mean square; 20%), but the harmonic approximation itself wasn't tested. Converged again in cells eight times as large, in r²SCAN at the lower cutoff, 61 barriers moved by 0.10 eV (root mean square; 12% of their mean), and most where the defect rearranges the film widely. Nine more had saddles whose filled level lay over r²SCAN's conduction edge or within 0.3 eV of it, and at least four of those ionised. Even with their electrons kept at the defect, the nine fell by 25% on average (17% in HSE06 at those structures), and two by over 75%. At the same structures, 31 r²SCAN barriers differed in VASP by 0.05 eV (root mean square; 6%). Against the RPA at the same structures, 36 barriers of defects with H were on average 12% lower in r²SCAN, and 7 to 8% in HSE06 and DD-PBE0, while HISS's scattered by 12%. For 24 of bare vacancies, the root mean square difference was 5% in HSE06 and DD-PBE0, 10% in r²SCAN and 14% in HISS. "}, "lab_check": {"levels": "We found no measured thermodynamic level or formation energy of this defect in an amorphous film, so those and their trends with composition are unchecked. In crystalline ZnO, each method makes the vacancy deep, with no stable +1 charge, as is observed. Its filled level's depth there was 32% (1.0 eV) less than its absorption peak's energy in HSE06, which misses our bar of 0.8 eV, and 9 to 11% less in DD-PBE0 and HISS. With no bar set, 53 neutral vacancies' filled levels in amorphous InGaZnO₄ were compared with the mean optical depths of states in two sorts of transistor, which were put down to vacancies only by comparison with DFT. On average HSE06's were 17 and 31% too shallow, DD-PBE0's 36 and 13% too deep, and HISS's within 15%. HSE06's gap of amorphous InGaZnO₄ is 21% under measured ones, and DD-PBE0's and HISS's are 8 to 9% over.", "hops": "We found no measured barrier or rate that is known to be this defect's, so these values are unchecked. Models of films' anneals and transistors' drift that were built on like calculations have missed their tests against measurements."}, "density_g/cm³": 6.57, "sites": "28 in 7 cells, each chosen at random, apart from its cell's others", "of_which_are_in_a_lower_form_of_their_cell,_to_which_the_defect_led,_and_needn't_be_typical": 5, "the level (+2/0) from the conduction edge, in eV": {"sites": 23, "note": "It leaves out the 3 at which r²SCAN traps nothing, and so is probably too deep for the film as a whole. At 10 of those 23 sites it rests on a form that is shallow in r²SCAN, with a filled level over the conduction edge or within 0.3 eV of it, and half or more of such forms ionised in a larger cell."}, "the level (+2/0) from the conduction edge once each charge has made the most downhill of its lowest few hops, if any, in eV": {"sites": 24, "note": "It leaves out the 3 at which r²SCAN traps nothing, and so is probably too deep for the film as a whole. At 11 of those 24 sites it rests on a form that is shallow in r²SCAN, with a filled level over the conduction edge or within 0.3 eV of it, and half or more of such forms ionised in a larger cell."}, "the level (+2/0) from the conduction edge with both charges at the chosen site, before any settling elsewhere, in eV": {"sites": 21, "note": "It leaves out the 3 at which r²SCAN traps nothing, and so is probably too deep for the film as a whole. At 8 of those 21 sites it rests on a form that is shallow in r²SCAN, with a filled level over the conduction edge or within 0.3 eV of it, and half or more of such forms ionised in a larger cell."}, "the trapped electrons' Kohn–Sham level, where it's the highest filled one, at charge 0, from the conduction edge, in eV": {"sites": 24, "note": "It leaves out any site whose level is buried in the valence band in one of these methods, and so may be too shallow. At 11 of those 24 sites it rests on a form that is shallow in r²SCAN, with a filled level over the conduction edge or within 0.3 eV of it, and half or more of such forms ionised in a larger cell."}, "the barrier of the lowest hop found at charge +2 (the vacancy moves), in eV": {"sites": 24}, "log10 of the rate per second of the lowest hop found at charge +2 (the vacancy moves), at 100 °C": {"sites": 23}, "log10 of the rate per second of the lowest hop found at charge +2 (the vacancy moves), at 250 °C": {"sites": 23}, "log10 of the rate per second of the lowest hop found at charge +2 (the vacancy moves), at 400 °C": {"sites": 23}, "the barrier of the lowest hop found at charge 0 (the vacancy moves), in eV": {"sites": 11, "note": "In r²SCAN the defect would probably ionise first at 11 of them, and the hop is shallow at 11 of them, where a larger cell would probably lower its barrier."}, "log10 of the rate per second of the lowest hop found at charge 0 (the vacancy moves), at 100 °C": {"sites": 11}, "log10 of the rate per second of the lowest hop found at charge 0 (the vacancy moves), at 250 °C": {"sites": 11}, "log10 of the rate per second of the lowest hop found at charge 0 (the vacancy moves), at 400 °C": {"sites": 11}}